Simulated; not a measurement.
{"formula": "SrCa2InO", "space_group": "P4/mmm", "property": "Bader charges", "method": {"name": "r²SCAN+rVV10, with Bader's analysis of the density", "program": "our DFT code", "known_error": "In our tests on over 100 crystals, our DFT code's and VASP's mean charges of an element differed by 0.01 e in the median, and by about 0.3 e at most, in perchlorates, where our DFT code's match a calculation with all the electrons."}, "notes": ["A Bader charge is not an oxidation state: in a salt it's usually smaller, and in an alloy it also counts how the atoms share the space.", "Our own script averages the atoms' charges, and gives any maximum of the density on a bond between two like atoms of a non-metal or metalloid to those atoms.", "Electrons between the atoms, as in an electride, count as an atom's unless the density has a maximum there."], "caution": "The crystal's structure or ground state is in some doubt; see the notes after the results.", "values": {"mean_charges_e": {"Sr": 1.28, "Ca": 1.34, "In": -2.38, "O": -1.58}, "mean_basin_volumes_Å3": {"Sr": 19.9, "Ca": 15.4, "In": 54.2, "O": 16.9}}, "structure": {"cell": {"a": 4.834, "c": 5.219}, "sites": [["Sr", "1a", 0, 0, 0], ["Ca", "2e", 0, 0.5, 0.5], ["In", "1c", 0.5, 0.5, 0], ["O", "1b", 0, 0, 0.5]], "relaxed_in": "r²SCAN+rVV10", "starting_structure": "a calculated one from the Alexandria database"}, "ground_state": {"method": "r²SCAN+rVV10", "program": "our DFT code", "energy_above_hull_meV_per_atom": 36, "magnetic_order": "antiferromagnetic", "kind_of_order_is_decided_in_this_method": false}, "notes_on_the_results": {"notes": ["The remaining notes are on the crystal's structure and ground state.", "The magnetic order is undecided, since the lowest states are too close to rank with confidence. Only some starts reach its moments, and DFT often gives such a metal moments that the real one lacks, so this one's may not be real."]}, "run_times": {"this_property": ["Our DFT code, r²SCAN+rVV10 single point with Bader charges (10 atoms, 384 k-points, spin-polarised): 17 s on 16 vCPUs (AMD EPYC)."]}}